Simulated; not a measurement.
{"formula": "CsTmP4O12·6H2O", "space_group": "C2/c", "property": "band gap", "method": {"name": "HSE06, without phonons or spin–orbit coupling", "program": "our DFT code"}, "notes": ["HSE06's band edges were sought on its k-mesh, at points where the ground state's bands lie at or near their edges, and where its own levels pointed to a narrower gap. So a place that symmetry doesn't fix is usually taken from those bands, and is only rough.", "Real 4f levels can lie within the gap, and absorb light below it.", "Coordinates of k are in the reciprocal axes of the conventional cell.", "The remaining notes are on the crystal's structure and ground state.", "Tm is calculated as trivalent, with its 4f electrons held in the core, so their moment and levels are left out. Its PAW file is pslibrary's, regenerated with an added f projector that was set by agreement with VASP."], "values": {"band_gap_eV": 7.44, "gap_type": "indirect", "valence_top_at": "near k = (0.16, 1, −0.01)", "conduction_bottom_at": "Γ", "least_direct_gap_eV": 7.5, "least_direct_gap_at": "Γ"}, "structure": {"cell": {"a": 8.628, "b": 12.183, "c": 15.051, "beta": 90.94}, "sites": [["Cs", "4e", 0, 0.0415, 0.25], ["Tm", "4e", 0, 0.3947, 0.25], ["H", "8f", 0.0501, 0.2271, 0.1059], ["H", "8f", 0.0276, 0.1962, 0.6066], ["H", "8f", 0.0959, 0.1312, 0.948], ["H", "8f", 0.1308, 0.2495, 0.3916], ["H", "8f", 0.1944, 0.186, 0.8172], ["H", "8f", 0.2188, 0.2414, 0.7222], ["P", "8f", 0.1237, 0.4119, 0.5859], ["P", "8f", 0.2066, 0.4637, 0.9255], ["O", "8f", 0.0298, 0.2739, 0.369], ["O", "8f", 0.05, 0.4012, 0.9527], ["O", "8f", 0.0567, 0.1435, 0.8874], ["O", "8f", 0.1354, 0.497, 0.1517], ["O", "8f", 0.161, 0.1122, 0.0608], ["O", "8f", 0.1755, 0.3001, 0.614], ["O", "8f", 0.1836, 0.4833, 0.3371], ["O", "8f", 0.219, 0.4407, 0.4993], ["O", "8f", 0.2277, 0.2927, 0.2275]], "relaxed_in": "r²SCAN", "starting_structure": "a measured one from the Crystallography Open Database"}, "ground_state": {"method": "r²SCAN", "program": "our DFT code", "energy_above_hull_meV_per_atom": 29, "band_gap_eV": 6.25, "magnetic_order_without_4f_moments": "none"}, "notes_on_the_results": {"on_the_method": {"known_error": "In our tests on 19 crystals other than halides to which it gave over 6 eV, HSE06 missed the measured gap, mostly an edge of absorption, by 0.65 eV on average, and was usually too narrow."}}, "run_times": {"this_property": ["Our DFT code, HSE06 single point with band energies (72 atoms, 12 k-points, bands at 1 k-point): 4.7 min on 32 vCPUs (AMD EPYC)."]}}